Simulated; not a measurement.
{"formula": "KLaPdO3", "space_group": "C2/m", "property": "Seebeck coefficient against doping and temperature", "of": {"carriers": "holes"}, "method": {"name": "Boltzmann equation at a constant relaxation time, on HSE06's bands with spin–orbit coupling, as our own script fitted them to its levels and r²SCAN's", "program": "The DFT code and BoltzTraP2 26.3.1", "known_error": "In our tests on 16 doped crystals with gaps under 1 eV in r²SCAN, it missed 66 measured coefficients by 20 μV/K in the median, and nine in ten by under 70."}, "notes": ["BoltzTraP2 interpolated the bands from 542 k-points that symmetry leaves distinct, and misses further points near the edges by about 1 meV.", "Each mass is that of one parabolic band with as many holes and the same conductivity or Seebeck coefficient.", "While one sign of carrier conducts, the coefficient depends on how the relaxation time changes with energy, and not on its length. The second set of values has scattering in proportion to the density of states, which in doped crystals missed measurements by more, nearly always falling short, and sometimes had the wrong sign.", "Doping only moves the Fermi level in the static crystal's bands, which is crude at 10²¹ per cm³. Phonon drag and polarons are left out, and whether the crystal can be so doped or so heated isn't calculated."], "caution": "Some of these results are doubtful; see the notes after them.", "structure": {"cell": {"a": 13.437, "b": 3.987, "c": 7.455, "beta": 105.69}, "sites": [["K", "4i", 0.1415, 0, 0.0654], ["La", "4i", 0.1504, 0, 0.5843], ["Pd", "4i", 0.4935, 0, 0.728], ["O", "4i", 0.0069, 0, 0.3028], ["O", "4i", 0.3338, 0, 0.6375], ["O", "4i", 0.3492, 0, 0.2132]], "relaxed_in": "r²SCAN", "starting_structure": "a measured one from the Crystallography Open Database"}, "values": {"net_doping_per_cm3": [1e+18, 1e+19, 1e+20, 1e+21], "seebeck_coefficient_microvolt_per_K": {"300 K": [733, 535, 339, 159], "600 K": [799, 601, 402, 204], "900 K": [823, 625, 426, 225]}, "seebeck_coefficient_with_scattering_by_density_of_states_microvolt_per_K": {"300 K": [702, 504, 309, 150], "600 K": [800, 602, 404, 212], "900 K": [823, 625, 426, 226]}, "seebeck_coefficient_by_axis_microvolt_per_K": {"best conducting": {"300 K": [743, 545, 348, 166], "600 K": [804, 606, 407, 207], "900 K": [825, 627, 428, 227]}, "second": {"300 K": [656, 457, 258, 50], "600 K": [710, 511, 313, 116], "900 K": [770, 572, 375, 190]}, "third": {"300 K": [709, 511, 314, 125], "600 K": [769, 571, 373, 175], "900 K": [807, 609, 411, 214]}}, "conductivity_over_relaxation_time_1e18_per_ohm_m_s": {"300 K": [0.008, 0.08, 0.8, 7.8], "600 K": [0.0078, 0.078, 0.78, 7.8], "900 K": [0.0074, 0.074, 0.74, 7.3]}, "conductivity_over_relaxation_time_by_axis_1e18_per_ohm_m_s": {"best conducting": {"300 K": [0.021, 0.21, 2.1, 22], "600 K": [0.022, 0.22, 2.2, 22], "900 K": [0.021, 0.21, 2.1, 21]}, "second": {"300 K": [0.0025, 0.025, 0.24, 1.4], "600 K": [0.0012, 0.012, 0.11, 0.82], "900 K": [0.00079, 0.0079, 0.077, 0.63]}, "third": {"300 K": [0.00039, 0.0039, 0.038, 0.33], "600 K": [0.0003, 0.003, 0.029, 0.27], "900 K": [0.00025, 0.0025, 0.025, 0.23]}}, "fermi_level_below_the_valence_band_top_eV": {"300 K": [-0.16, -0.1, -0.04, 0.04], "600 K": [-0.37, -0.25, -0.13, 0.01], "900 K": [-0.59, -0.41, -0.23, -0.04]}, "conductivity_mass_in_electron_masses": {"300 K": [3.5, 3.5, 3.5, 3.6], "600 K": [3.6, 3.6, 3.6, 3.6], "900 K": [3.8, 3.8, 3.8, 3.9]}, "seebeck_mass_in_electron_masses": {"300 K": [6.4, 6.4, 6.4, 6.6], "600 K": [5.3, 5.3, 5.3, 5.0], "900 K": [4.3, 4.3, 4.3, 4.0]}, "highest_power_factor_over_relaxation_time_1e10_W_per_m_K2_s": {"300 K": 20, "600 K": 32, "900 K": 37}, "doping_at_that_power_factor_per_cm3": {"300 K": 1e+21, "600 K": 1e+21, "900 K": 1e+21}, "seebeck_coefficient_at_that_power_factor_microvolt_per_K": {"300 K": 159, "600 K": 204, "900 K": 225}, "gap_of_these_bands_eV": 2.19}, "ground_state": {"method": "r²SCAN", "program": "dft", "energy_above_hull_meV_per_atom": 0, "magnetic_order": "none"}, "notes_on_the_results": {"notes": ["The bands are r²SCAN's, corrected by a fit to HSE06's own levels at 39 k-points. Near the edges the fit misses a point that is left out of it by about 8 meV, on average.", "The bands have a gap of 2.19 eV, against a gap of 0.70 eV in r²SCAN with spin–orbit coupling. HSE06 places f bands only roughly, so these results would be unreliable if the narrow f bands of La lay near a band edge, which this calculation doesn't tell.", "Within 0.3 eV of their top, the valence bands have maxima at the zone-boundary point k = (0.5, 0.5, 0) (one valley) and at the zone-boundary point k = (0.5, 0.5, 0) (one valley, 0.07 eV lower). Here k is in the reciprocal axes of the conventional cell. Valleys with a barrier of under 15 meV between them count as one.", "The values without an axis are for grains of all orientations side by side. In so low a symmetry the axes are the conductivity's principal ones, which are found anew at each doping and temperature. It can conduct under 5% as well along the second and along the third as it does at best, so the coefficient there is of little use.", "The highest power factor is sought among the dopings of 10¹⁷ to 10²¹ per cm³ that give the coefficient the carriers' own sign, and leave the Fermi level within 0.5 eV of the gap. At 300, 600 and 900 K it is still rising at one of those limits.", "The remaining notes are on the crystal's structure and ground state.", "In our tests on compounds of Rh, Ir, Pd, Pt or Au with oxygen or a halogen, so narrow a gap in r²SCAN was typically 45 to 65% narrower than HSE06's, which may itself be too wide."]}, "run_times": {"this_property": ["r²SCAN+SOC single point with band energies, 7 runs (12 atoms, 108 k-points): from 16 s (bands at 7 k-points) to 45 s (bands at 127 k-points) on 16 vCPUs (AMD EPYC), summing to 3.8 min.", "Gaussian-process model of a hybrid's correction to the bands, 3 runs: 2 to 4 s each on 4 vCPUs (AMD EPYC), summing to 9 s.", "HSE06+SOC single point with band energies, 2 runs (12 atoms, 25 k-points, light settings): 73 s (bands at 12 k-points) and 81 s (bands at 18 k-points) on 16 vCPUs (AMD EPYC).", "BoltzTraP2, band interpolation and Boltzmann transport (12 atoms, 9 bands, 542 irreducible k-points): 10 s on 4 vCPUs (AMD EPYC).", "BoltzTraP2, band interpolation and search for valleys (12 atoms, 9 bands, 542 irreducible k-points): 7 s on 4 vCPUs (AMD EPYC).", "Together these used 1.7 vCPU-hours."]}}